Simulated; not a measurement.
{"what": "The passage of one Cr atom through monolayer 1H-WS₂ with O in place of one S of the upper face.", "series": ["Metals through monolayer 1H-WS₂ with O in place of one S of the upper face (the metal changes)", "Cr through openings in monolayer 1H-WS₂ (the opening changes)", "Cr through sheets with O in place of one chalcogen of the upper face (the sheet changes)"], "method": "Plane-wave PAW DFT in our DFT code, with a smooth cutoff about 540 eV, Gaussian smearing of 0.01 eV, a dipole correction and a search for lower electronic states at each minimum and top. Structures, and every value that names no other method, are from r²SCAN+rVV10 on Γ alone, at its own lattice constant. The values of HSE06+rVV10, rev-vdW-DF2, RPBE are single points at those structures, and not their own minima or saddles. HSE06's rVV10 has our DFT code's own fitted damping. RPBE has no dispersion. Each value under energies includes the change that r²SCAN+rVV10 gave on a Γ-centred 3×3 k-mesh. The periodic cell is neutral, with one guest, and the sheet free-standing, with no substrate, metal film or field. Energies are static, with no zero-point or thermal terms, and with collinear spin and no spin–orbit coupling.", "search": "The learned potential PET-MAD-S 1.6 proposed the structures: it dropped the atom on up to ten spots of each face (or of one, where they're alike) and put it at 16 random places in the sheet, all within 2.4 Å of the defect's middle, and relaxed 14 ways through, of which 3 had their minima relaxed in DFT. The minima and tops given here were then relaxed in r²SCAN+rVV10, with every atom free and the cell fixed, the tops by a climbing elastic band. The atom was also dropped into the widest channel in r²SCAN+rVV10 itself. The path is the lowest over all those hops, which may be joined through copies by symmetry. Hops that looked far lower than the highest weren't climbed. No path was tried on which the atom stays behind in place of one of the sheet's, so a lower route may exist. The landings and the path were chosen on the coarser k-mesh. In choosing the deepest minimum, one more within 0.15 eV of the lowest was also compared on the finer one.", "lab_check": "The barriers are unchecked, as we found no measured one for a metal's passage through a known opening. Against related measurements, mostly on supported sheets or bulk crystals, r²SCAN+rVV10 missed two of our marks. Taking a top under the free atom's energy plus 0.3 eV as passable, it gave 4 of 5 reported outcomes (3 of them inferred with DFT's help), but not the only one that was blocked, Au at bilayer silica. For K on graphene it gave a binding 46% (0.46 eV) stronger, and a height just over 7% lower, than those on graphite, against marks of 25% and 7%. It met our marks on 6 bond lengths in graphene's holes (1.2% off on average; 4 are EXAFS fits of N-doped carbon powders) and on adatoms' sites and magnetism (5 of 6 right, but not Co's site).", "known_errors": "The search can miss a lower path or minimum. A second one, with other random starts and twice the effort, moved 5 of 58 random cases' barriers by over 0.1 eV: one down by 0.4 eV (53%), and four up by 8 to 14%. Another learned potential led DFT to a barrier over 0.1 eV lower in 2 of 27 (by 4 to 5%), and to such a deeper minimum in 1 of 28 (by 7% of its binding). Cells about twice as large moved 10 barriers by 0.05 eV on average (1.5% of their mean, but 45% of the smallest), and their binding energies by up to 7%, though the cases that depend most on the k-mesh weren't among them. In 4 cases VASP, on the same structures, differed by up to 0.02 eV in the barrier (at most 8%) and up to 0.13 eV in the binding energy (29% of that one).", "definitions": "A minimum counts if the guest has pulled none of the sheet's atoms from its place and lies within 3.2 Å of the defect's axis, or else only where no other was found. A landing is the lowest such one that an atom dropped from that side relaxed into, which can lie within the sheet, or at which the proposed paths stopped at over 2.1 Å from the middle on that side, if the way from there has the same top. A barrier is the path's top over that landing, so it leaves out the energy to get away again afterwards. The binding energy is the free atom's and the empty sheet's, less that of the deepest minimum that counts, which needn't lie on the path. A height is over the sheet's middle plane, as that lies about the atom. The solid metal is antiferromagnetic bcc Cr.", "empty_sheet": {"cell": "W27S53O1", "unstrained_lattice_constant_A": 3.17, "faces_are_alike": false, "widest_straight_channel_radius_to_the_nuclei_A": 1.78, "cell_moment_muB": {"r²SCAN+rVV10": 0.0, "HSE06+rVV10": 0.0, "rev-vdW-DF2": 0.0, "RPBE": 0.0}, "highest_filled_and_lowest_empty_level_from_the_upper_vacuum_eV": {"r²SCAN+rVV10": [-5.95, -4.04], "HSE06+rVV10": [-6.23, -3.89]}, "about": "This is the lowest form that was found from starts near the plain cut. One whose atoms have hopped to other sites could be lower.", "largest_move_as_the_opening_relaxed_A": 0.17}, "free_atom_moment_muB": {"r²SCAN+rVV10": 6.0, "HSE06+rVV10": 6.0, "rev-vdW-DF2": 6.0, "RPBE": 6.0}, "outcome": "In r²SCAN+rVV10 the cell's moment is 6 μB at the upper landing and 0 at the top, so the barrier assumes that the spin changes freely on the way.", "energies": {"barrier_from_above_eV": {"r²SCAN+rVV10": 3.6, "HSE06+rVV10": 4.22, "rev-vdW-DF2": 2.73, "RPBE": 3.19}, "barrier_from_below_eV": {"r²SCAN+rVV10": 3.52, "HSE06+rVV10": 4.14, "rev-vdW-DF2": 2.65, "RPBE": 3.2}, "binding_energy_eV": {"r²SCAN+rVV10": 1.11, "HSE06+rVV10": 0.89, "rev-vdW-DF2": 1.13, "RPBE": 0.52}, "top_over_the_free_atom_eV": {"r²SCAN+rVV10": 2.49, "HSE06+rVV10": 3.33, "rev-vdW-DF2": 1.6, "RPBE": 2.67}, "deepest_minimum_over_the_solid_metal_eV": {"r²SCAN+rVV10": 2.64}, "top_over_the_solid_metal_eV": {"r²SCAN+rVV10": 6.24}, "deepest_minimum_over_an_adatom_on_the_perfect_sheet_eV": {"r²SCAN+rVV10": -0.07, "HSE06+rVV10": -0.06, "rev-vdW-DF2": -0.06, "RPBE": 0.03}, "top_over_an_adatom_on_the_perfect_sheet_eV": {"r²SCAN+rVV10": 3.53, "HSE06+rVV10": 4.16, "rev-vdW-DF2": 2.68, "RPBE": 3.21}}, "agreement": {"barrier_from_above": "The 4 functionals span 1.49 eV (41% of r²SCAN+rVV10's value), and agree on the sign.", "binding_energy": "The 4 functionals span 0.61 eV (55% of r²SCAN+rVV10's value), and agree on the sign.", "top_over_the_free_atom": "The 4 functionals span 1.73 eV (69% of r²SCAN+rVV10's value), and agree on the sign."}, "rates": {"about": "log₁₀ of the passages a second of an atom at the upper landing, by Arrhenius's law with an assumed, and not calculated, attempt frequency of 10¹³ per second. It leaves out getting away on the far side, and the atom's leaving by easier ways.", "at_100_C": {"r²SCAN+rVV10": -35.6, "HSE06+rVV10": -44.0, "rev-vdW-DF2": -23.9, "RPBE": -30.1, "spread_in_decades": 20.1}, "at_400_C": {"r²SCAN+rVV10": -14.0, "HSE06+rVV10": -18.6, "rev-vdW-DF2": -7.4, "RPBE": -10.9, "spread_in_decades": 11.2}}, "landing_from_above": {"height_A": 2.94, "nearest_neighbours_A": {"O": [2.18], "S": [2.54, 2.54], "W": [3.03]}, "guest_hirshfeld_moment_muB": 4.85, "guest_bader_charge_e": 0.65, "largest_move_of_a_sheet_atom_A": 0.06, "cell_moment_muB": {"r²SCAN+rVV10": 6.0, "HSE06+rVV10": 6.0, "rev-vdW-DF2": 6.0, "RPBE": 6.0}, "highest_filled_and_lowest_empty_level_from_the_upper_vacuum_eV": {"r²SCAN+rVV10": [-4.24, -3.99], "HSE06+rVV10": [-4.13, -3.82]}}, "landing_from_below": {"height_A": -3.24, "nearest_neighbours_A": {"S": [2.48, 2.48, 2.48], "W": [3.22]}, "guest_hirshfeld_moment_muB": 4.85, "guest_bader_charge_e": 0.6, "largest_move_of_a_sheet_atom_A": 0.06, "cell_moment_muB": {"r²SCAN+rVV10": 6.0, "HSE06+rVV10": 6.0, "rev-vdW-DF2": 6.0, "RPBE": 6.0}, "highest_filled_and_lowest_empty_level_from_the_upper_vacuum_eV": {"r²SCAN+rVV10": [-4.35, -4.06], "HSE06+rVV10": [-4.31, -3.92]}}, "top_of_the_path": {"height_A": -0.64, "nearest_neighbours_A": {"S": [2.18, 2.26, 2.35, 2.38], "W": [2.21, 2.31, 2.52]}, "guest_hirshfeld_moment_muB": 0.34, "guest_bader_charge_e": 0.83, "sheet_bonds_opened": ["S–W from 2.41 to 3.60 Å"], "largest_move_of_a_sheet_atom_A": 0.72, "cell_moment_muB": {"r²SCAN+rVV10": 0.0, "HSE06+rVV10": 0.0, "rev-vdW-DF2": 0.0, "RPBE": 0.0}, "highest_filled_and_lowest_empty_level_from_the_upper_vacuum_eV": {"r²SCAN+rVV10": [-5.63, -4.87], "HSE06+rVV10": [-5.99, -4.66]}, "energy_of_bending_the_sheet_alone_eV": 5.09}, "path": {"about": "From above to below, in r²SCAN+rVV10, without the finer mesh. Energies count from the landing from above, and the images' include the smearing's entropy.", "steps": [{"minimum_eV": 0.0, "height_A": 2.94, "nearest_neighbours_A": {"O": [2.18], "S": [2.54, 2.54], "W": [3.03]}}, {"hop": "climbed", "top_eV": 0.29, "images_height_A": [2.94, 3.16, 3.38, 3.52, 3.56, 3.47, 3.39], "images_eV": [0.0, 0.1, 0.2, 0.28, 0.29, 0.24, 0.21], "images_cell_moment_muB": [6.0, 6.0, 6.0, 6.0, 6.0, 6.0, 6.0]}, {"minimum_eV": 0.21, "height_A": 3.39, "nearest_neighbours_A": {"S": [2.55, 2.58, 2.58]}}, {"hop": "climbed", "top_eV": 1.66, "images_height_A": [3.39, 2.81, 2.37, 2.05, 1.63, 1.77], "images_eV": [0.21, 0.88, 1.14, 1.66, 1.47, 1.23], "images_cell_moment_muB": [6.0, 6.0, 4.0, 2.0, 2.0, 0.0]}, {"minimum_eV": 1.23, "height_A": 1.77, "nearest_neighbours_A": {"S": [1.99, 2.35, 2.42], "W": [2.49, 2.5, 3.01]}}, {"hop": "climbed", "top_eV": 3.25, "images_height_A": [1.77, 1.52, 1.78, 1.65, 1.18, 0.61, 0.32], "images_eV": [1.23, 1.66, 1.59, 2.02, 2.6, 3.25, 3.07], "images_cell_moment_muB": [0.0, 0.0, 2.0, 2.0, 2.0, 0.0, 0.0], "its_dips_relaxed": [{"minimum_eV": 1.23, "height_A": 1.77, "nearest_neighbours_A": {"S": [1.99, 2.35, 2.42], "W": [2.49, 2.5, 3.01]}}]}, {"minimum_eV": 3.07, "height_A": 0.32, "nearest_neighbours_A": {"W": [2.2, 2.29, 2.38], "S": [2.26, 2.3, 2.33, 2.36, 2.52]}}, {"hop": "climbed", "top_eV": 3.55, "images_height_A": [0.32, 0.03, -0.23, -0.64, -1.11, -1.84, -1.87, -2.04], "images_eV": [3.07, 3.26, 3.27, 3.55, 2.56, 1.45, 1.46, 1.3], "images_cell_moment_muB": [0.0, 0.0, 0.0, 0.0, 2.0, 2.0, 2.0, 2.0]}, {"minimum_eV": 1.3, "height_A": -2.04, "nearest_neighbours_A": {"S": [2.04, 2.41, 2.59], "W": [2.59, 2.71, 3.2]}}, {"hop": "climbed", "top_eV": 2.88, "images_height_A": [-2.04, -2.34, -3.55, -2.69, -1.24, -0.77, -0.77], "images_eV": [1.3, 1.27, 0.26, 0.64, 2.88, 2.62, 2.61], "images_cell_moment_muB": [2.0, 4.0, 6.0, 4.0, 2.0, 0.0, 0.0], "its_dips_relaxed": [{"minimum_eV": 0.09, "height_A": -3.24, "nearest_neighbours_A": {"S": [2.48, 2.48, 2.48], "W": [3.22]}}]}, {"minimum_eV": 2.61, "height_A": -0.77, "nearest_neighbours_A": {"S": [2.21, 2.26, 2.26, 2.35], "W": [2.21, 3.06, 3.14]}}, {"hop": "climbed", "top_eV": 2.67, "images_height_A": [-0.77, -0.86, -1.13, -1.34, -1.43], "images_eV": [2.61, 2.69, 2.23, 1.5, 1.36], "images_cell_moment_muB": [0.0, 0.0, 0.0, 0.0, 0.0]}, {"minimum_eV": 1.36, "height_A": -1.43, "nearest_neighbours_A": {"W": [2.11], "S": [2.17, 2.17, 2.2]}}, {"hop": "climbed", "top_eV": 2.16, "images_height_A": [-1.43, -1.66, -1.87, -2.29, -3.28, -3.24], "images_eV": [1.36, 2.16, 1.7, 1.31, 0.12, 0.09], "images_cell_moment_muB": [0.0, 2.0, 2.0, 4.0, 6.0, 6.0]}, {"minimum_eV": 0.09, "height_A": -3.24, "nearest_neighbours_A": {"S": [2.48, 2.48, 2.48], "W": [3.22]}}], "crosses_this_far_from_the_axis_A": 3.6, "higher_paths_tops_eV": [3.88, 4.06]}, "structures": {"about": "Cartesian positions in Å, from r²SCAN+rVV10, of the guest and of 24 of the sheet's atoms about its way.", "cell": [[14.265, 8.236, 0.0], [-14.265, 8.236, 0.0], [0.0, 0.0, 17.0]], "empty": ["W 3.15 -1.82 -0.02", "W 1.52 0.88 -0.08", "S 3.10 0.01 1.53", "S 3.17 0.01 -1.59", "W 4.74 0.92 0.00", "W -1.52 0.88 -0.08", "O 0.00 0.00 1.01", "S 0.00 0.00 -1.73", "S -1.55 2.68 1.53", "S -1.60 2.74 -1.59", "W 0.00 3.64 -0.02", "S 1.55 2.68 1.53", "S 1.60 2.74 -1.59", "S 0.00 5.46 1.56", "S 0.00 5.49 -1.56", "W 3.16 3.64 0.00", "S 4.74 2.74 1.57", "S 4.76 2.75 -1.55", "S 3.16 5.47 1.58", "W 0.00 -1.76 -0.08", "S 1.54 -2.68 1.53", "S 1.57 -2.75 -1.59", "S -3.10 0.01 1.53", "S -3.17 0.01 -1.59"], "landing_from_above": ["Cr 1.01 0.59 2.89", "W 3.15 -1.82 -0.02", "W 1.53 0.89 -0.08", "S 3.10 -0.01 1.57", "S 3.17 0.01 -1.58", "W 4.74 0.92 0.00", "W -1.53 0.88 -0.08", "O -0.01 -0.01 1.07", "S 0.01 0.00 -1.71", "S -1.55 2.67 1.54", "S -1.60 2.74 -1.59", "W 0.00 3.64 -0.02", "S 1.54 2.69 1.57", "S 1.60 2.74 -1.58", "S 0.00 5.47 1.56", "S 0.00 5.49 -1.56", "W 3.17 3.65 0.00", "S 4.75 2.74 1.57", "S 4.76 2.75 -1.55", "S 3.16 5.47 1.58", "W 0.00 -1.77 -0.08", "S 1.54 -2.68 1.54", "S 1.58 -2.75 -1.59", "S -3.10 0.00 1.53", "S -3.17 0.01 -1.59"], "landing_from_below": ["Cr 1.65 0.95 -3.32", "W 3.15 -1.82 -0.03", "W 1.53 0.88 -0.10", "S 3.09 0.01 1.52", "S 3.20 0.00 -1.63", "W 4.74 0.92 0.00", "W -1.53 0.88 -0.08", "O 0.01 0.00 0.98", "S -0.03 -0.02 -1.78", "S -1.55 2.68 1.53", "S -1.61 2.74 -1.60", "W 0.00 3.64 -0.03", "S 1.56 2.67 1.52", "S 1.60 2.77 -1.63", "S 0.00 5.45 1.56", "S 0.00 5.50 -1.56", "W 3.17 3.65 0.00", "S 4.74 2.74 1.57", "S 4.77 2.75 -1.56", "S 3.16 5.46 1.58", "W 0.00 -1.77 -0.08", "S 1.54 -2.68 1.53", "S 1.57 -2.76 -1.60", "S -3.09 0.01 1.53", "S -3.18 0.01 -1.59"], "top_of_the_path": ["Cr 2.88 2.14 -0.80", "W 3.14 -1.82 -0.09", "W 1.20 0.62 -0.33", "S 3.05 0.08 1.30", "S 3.15 -0.02 -1.74", "W 4.92 0.88 -0.05", "W -1.64 0.81 -0.15", "O -0.17 -0.11 0.97", "S -0.29 -0.26 -1.89", "S -1.51 2.65 1.42", "S -1.74 2.69 -1.69", "W -0.05 3.60 -0.24", "S 1.62 2.61 1.13", "S 1.15 2.47 -2.09", "S 0.04 5.35 1.47", "S 0.07 5.54 -1.62", "W 3.45 4.03 0.20", "S 4.89 2.71 1.63", "S 4.88 2.85 -1.57", "S 3.17 5.72 1.82", "W -0.11 -1.87 -0.11", "S 1.54 -2.66 1.50", "S 1.54 -2.81 -1.62", "S -3.12 0.00 1.54", "S -3.31 -0.05 -1.60"]}, "notes_on_the_results": {"doubts": ["The path crosses the sheet about 3.6 Å from the defect's middle, and so beside the opening."]}, "run_times": ["relaxation with r²SCAN+rVV10 in our DFT code (3 atoms): 5 s on 8 vCPUs (AMD EPYC).", "starting structures, relaxed by the learned potential PET-MAD-S 1.6 (81 atoms): 51 s on 4 vCPUs (AMD EPYC).", "r²SCAN+rVV10 relaxations in our DFT code, with searches for lower electronic states, 24 runs (81 to 82 atoms): 87 to 1,582 s each on 16 vCPUs (AMD EPYC, Intel Xeon, Intel Xeon 6975P-C).", "a search for resting places and paths, by the learned potential PET-MAD-S 1.6 (82 atoms): 1,667 s on 8 vCPUs (Intel Xeon).", "r²SCAN+rVV10 climbing elastic band in our DFT code, with a search for lower electronic states at its top, 12 runs (82 atoms): 1,385 to 5,750 s each on 16 vCPUs (AMD EPYC, AMD EPYC 9755, Intel Xeon).", "single points in our DFT code, with searches for lower electronic states, by r²SCAN+rVV10, rev-vdW-DF2, RPBE, 6 runs (1 to 82 atoms): 54 to 1,333 s each on 16 vCPUs (AMD EPYC, AMD EPYC 9755, Intel Xeon).", "HSE06+rVV10 single point in our DFT code, started from r²SCAN+rVV10's, with searches for lower electronic states, 3 runs (82 atoms): 41 to 54 s each on one H100.", "single points in our DFT code, with searches for lower electronic states, by r²SCAN+rVV10 (81 atoms): 222 s on 16 vCPUs (AMD EPYC).", "HSE06+rVV10 single point in our DFT code, started from r²SCAN+rVV10's, with searches for lower electronic states, 2 runs (1 to 81 atoms): 17 to 33 s each on one H200.", "r²SCAN+rVV10 relaxation of the solid metal in our DFT code (2 atoms): 28 s on 8 vCPUs (AMD EPYC)."]}